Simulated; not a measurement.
{"formula": "Pd2ZrGa", "space_group": "Fm-3m", "property": "relaxed structure and ground state", "method": {"name": "r²SCANh", "program": "dft", "in_general": "The crystal is relaxed with density functional theory in a plane-wave PAW code, using r²SCANh, a hybrid of r²SCAN with a tenth of exact exchange, with spin. DFT starts from a learned potential's guess (PET-MAD or PET-OMat) where that lies near the starting structure, and from the starting structure too where the guess goes far. A few collinear magnetic orders are tried wherever a moment survives, and the relaxation keeps the starting symmetry unless such an order lowers it. All this is at 0 K, for perfectly ordered crystals, without zero-point energy, spin–orbit coupling, a Hubbard U or long-range dispersion forces. Here r²SCAN relaxes each crystal first and searches its magnetic orders. r²SCANh then relaxes it again on a coarser k-mesh, and its energy is corrected to the usual mesh by the change that r²SCAN shows between the two. That leaves an error of about 2 meV per atom in an insulator, and up to 20 in a metal. Where both functionals give a crystal no moments and a gap of over 0.15 eV, and r²SCAN shows that the coarser mesh displaces its structure, that is corrected in the same way."}, "notes": ["r²SCANh began from r²SCAN's result, and ran on a coarser k-mesh. Its energy is corrected to the usual mesh by the change that r²SCAN shows between the two, which in a metal leaves it uncertain by 5 to 20 meV per atom."], "structure": {"cell": {"a": 6.399}, "sites": [["Pd", "8c", 0.25, 0.25, 0.25], ["Zr", "4a", 0, 0, 0], ["Ga", "4b", 0.5, 0.5, 0.5]], "relaxed_in": "r²SCANh", "starting_structure": "a calculated one from the Materials Cloud three-dimensional crystals database, as copied in the data set Massive Atomic Diversity", "before_relaxation": {"space_group": "Fm-3m", "cell": {"a": 6.366}, "sites": [["Pd", "8c", 0.25, 0.25, 0.25], ["Zr", "4a", 0, 0, 0], ["Ga", "4b", 0.5, 0.5, 0.5]]}}, "values": {"volume_Å3_per_atom": 16.38, "density_g_per_cm3": 9.47, "formation_energy_eV_per_atom": -0.809, "band_gap_eV": 0.0, "magnetic_order": "none"}, "notes_on_the_results": {"notes": ["Relaxed Pd₂ZrGa: space group Fm-3m, 4 atoms in the primitive cell, 16.38 Å³ per atom, 9.47 g/cm³", "Neighbours: Pd has 4 Zr at 2.77 Å, 4 Ga at 2.77 Å and 6 Pd at 3.20 Å. Zr has 8 Pd at 2.77 Å and 6 Ga at 3.20 Å. Ga has 8 Pd at 2.77 Å and 6 Zr at 3.20 Å.", "Formation energy: −0.809 eV per atom, from fcc Pd (space group Fm-3m, ferromagnetic in the lowest state that our search found in r²SCANh, unlike the real metal), ω-Zr (space group P6/mmm; r²SCANh puts this form 13 meV per atom lower than hcp Zr) and α-Ga (space group Cmce).", "Magnetism: no moments. No lower state with moments came from a search in r²SCAN, or from a start with high spins in r²SCANh.", "r²SCAN had relaxed the crystal to 16.47 Å³ per atom.", "Band gap (r²SCANh): none, so it is a metal."]}, "run_times": {"this_calculation": ["r²SCAN single point, 9 runs: from 3 s (4 atoms, 7×7×7 k-mesh) to 14 s (8 atoms, 256 k-points, spin-polarised, light settings) on 4 vCPUs (AMD EPYC), summing to 62 s.", "r²SCAN relaxation, 2 runs (4 atoms): 7 s (8×8×8 k-mesh, 5 steps) and 13 s (15×15×15 k-mesh, 4 steps) on 4 vCPUs (AMD EPYC).", "r²SCANh single point, 3 runs (4 atoms, 7×7×7 k-mesh): from 29 s to 62 s (both of those: spin-polarised) on 16 vCPUs, summing to 2.1 min.", "r²SCANh relaxation (4 atoms, 7×7×7 k-mesh, 4 steps): 36 s on 16 vCPUs (AMD EPYC).", "Together these used 48 vCPU-minutes."]}}